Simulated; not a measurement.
{"formula": "MgNi2Zn", "space_group": "P4/mmm", "property": "electric field gradients and quadrupole couplings", "method": {"name": "r²SCAN", "program": "our DFT code", "known_error": "In our tests on 74 crystals, 83 quadrupole couplings of various elements lay typically 10% from the measured ones, and within 25% four times in five, though small ones can be far off."}, "notes": ["The gradients are for atoms at rest. Vzz is the tensor's principal value of largest size. A coupling is the size of eQVzz/h, for the isotope's tabulated quadrupole moment Q (Stone, IAEA, INDC(NDS)-0833, 2021).", "The gradient at Ni is less sure than the known error says. In our repeats of gradients over 0.3 × 10²¹ V/m² that passed our other checks, our DFT code's and VASP's sizes differed by over a quarter at 17 of 48 sites of Ni and 12 of 44 of Ir, against 4% of all others."], "caution": "Some of these results are doubtful; see the notes after them.", "values": {"sites": {"Mg": {"Vzz_1e21_V_per_m2": -0.61, "asymmetry": 0.0, "isotope": "25Mg", "quadrupole_coupling_size_MHz": 2.96, "highest_NQR_line_MHz": 0.888}, "Ni": {"Vzz_1e21_V_per_m2": 1.94, "asymmetry": 0.67, "isotope": "61Ni", "quadrupole_coupling_size_MHz": 7.62, "highest_NQR_line_MHz": 4.08}, "Zn": {"Vzz_1e21_V_per_m2": -0.54, "asymmetry": 0.0, "Vzz_axis": "along c", "isotope": "67Zn", "quadrupole_coupling_size_MHz": 1.59, "highest_NQR_line_MHz": 0.476}}}, "structure": {"cell": {"a": 3.903, "c": 3.255}, "sites": [["Mg", "1a", 0, 0, 0], ["Ni", "2e", 0, 0.5, 0.5], ["Zn", "1c", 0.5, 0.5, 0]], "relaxed_in": "r²SCAN", "starting_structure": "a calculated one from the Alexandria database"}, "ground_state": {"method": "r²SCAN", "program": "our DFT code", "energy_above_hull_meV_per_atom": 44, "magnetic_order": "none"}, "notes_on_the_results": {"notes": ["At Mg and Ni, a coarser mesh of k-points may change the gradient by up to a quarter, or by 0.04 × 10²¹ V/m² where it is small."]}, "run_times": {"this_property": ["Our DFT code, r²SCAN single point with electric field gradients (4 atoms, 19,200 k-points): 25 s on 16 vCPUs (Intel Xeon).", "Our DFT code, r²SCAN single point with electric field gradients (4 atoms, 7,650 k-points): 20 s on 4 vCPUs (AMD EPYC).", "Together these used 8.0 vCPU-minutes."]}}